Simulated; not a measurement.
{"material": "ZrVSi on H-terminated diamond(110)", "family": "contacts to diamond", "design": {"semiconductor": "diamond", "face": "(110)", "contact": "ZrVSi", "termination": "H"}, "name": "ZrVSi on H-terminated diamond(110)", "semiconductor": "diamond", "semiconductor_face": "(110)", "contact": "ZrVSi", "contact_structure": "relaxed from COD 9008332", "contact_space_group": "P4/nmm", "spin": "none, so any magnetic order is left out", "terminating_element": "H", "segregated_element": null, "method": "Periodic cells of alternating semiconductor and contact, each with two interfaces and its own orientation of the contact, which takes the strain. The learned potential PET-MAD chose each cell's endings and arrangement. Our DFT code then relaxed all but the semiconductor's middle in r²SCAN (PAW, 480 eV). A barrier joins r²SCAN's Fermi level to the bulk's HSE06 band edges through the electrostatic potential in that middle, with spin–orbit coupling in the valence edge. It and the interface energy are means of the cell's two interfaces. The interface energy is against the bulk semiconductor and the strained contact, whose strain energy is the learned potential's, at the chemical potentials given, which are in the middle of any range that is left free, and against the pure element for any added atoms. That with no reservoir has each cell at the potentials that favour it least, of those that the two crystals allow. A relaxation has settled once its forces are under 0.12 eV/Å and the next step promises under 0.03 eV, or once they are under 0.35 eV/Å and two steps have gained under 0.03 eV.", "check_against_measurements": {"summary": "This method failed its comparison with measurements on such contacts. Against published hole barriers of 38 contacts on bare or terminated diamond, it was 0.62 eV off (root mean square), and 0.31 eV too high on average. The difference between two contacts or terminations was 0.66 eV off, which ties with the 0.67 eV of predicting none. Compounds and interface energies are unchecked. That comparison came before terminated faces were made to keep their order, and a rerun of most of those cases was no better. The calculated gap is 5.30 eV, against a measured 5.47 (as quoted by Baumann and Nemanich, Journal of Applied Physics 83, 2072, 1998). So these values are this method's, and aren't known to be a real contact's.", "properties": {}}, "notes": ["every interface is clean and at 0 K; the search lets the outer 3 to 4 Å of each crystal mix, which for a reactive metal can take up most or all of the contact, as that may be only 11 Å thick", "the search is short and can miss the lowest arrangement, and the barriers have no image lowering or band bending", "the k-mesh is shifted to leave out the zone's centre, so states at a band's very edge aren't sampled; a negative barrier means that the Fermi level lies in the band, and its size is rough", "VASP supplied the band edges' small steps from the k-mesh to the true extrema, and the spin–orbit shift", "each face has one terminating atom for each of its outer atoms, and the search favoured arrangements that keep that layer on it under the contact"], "caution": "Some of these results are doubtful; see the notes after them.", "electron_barrier_eV": 4.85, "hole_barrier_eV": 0.44, "hse06_band_gap_eV": 5.3, "interface_energy_J_per_m2": 0.62, "interface_energy_with_no_reservoir_J_per_m2": 1.59, "values_are": "means over the cells", "cells_without_a_result": 0, "barrier_standard_error_eV": 0.1, "barrier_standard_error_is": "from the 0.14 eV by which such a contact's cells usually scatter", "chemical_potentials_against_the_elements_eV": {"C": 0.0, "Zr": -0.81, "V": -0.81, "Si": -0.81}, "cells": [{"contact_face": "(001)", "contact_strains_percent": [2.7, -3.2], "area_angstrom2": 53.8, "formula": "C180H24Si24V16Zr24", "electron_barrier_eV": 4.85, "hole_barrier_eV": 0.45, "interface_energy_J_per_m2": 0.59, "rough_electron_barriers_at_the_semiconductors_upper_and_lower_faces_from_the_field_in_its_middle_eV": [4.79, 4.91], "k_mesh": [4, 4, 1], "largest_force_eV_per_angstrom": 0.261, "relaxation_settled": true, "thickest_mixed_layer_angstrom": 0.0, "contact_atoms": 64, "contact_atoms_over_3.6_angstrom_from_the_semiconductors": 64, "structure_from_the_learned_potential": {"lattice_angstrom": [[0.0, 7.121, 0.0], [-7.553, 0.0, 0.0], [3.21, 1.855, 43.316]], "species": ["Zr", "Zr", "Zr", "Zr", "Zr", "Zr", "Zr", "Zr", "Si", "Si", "Si", "Si", "H", "H", "H", "H", "H", "H", "H", "H", "H", "H", "H", "H", "C", "C", "C", "C", "C", "C", "C", "C", "C", "C", "C", "C", "C", "C", "C", "C", "C", "C", "C", "C", "C", "C", "C", "C", "C", "C", "C", "C", "C", "C", "C", "C", "C", "C", "C", "C", "C", "C", "C", "C", "C", "C", "C", "C", "C", "C", "C", "C", "C", "C", "C", "C", "C", "C", "C", "C", "C", "C", "C", "C", "C", "C", "C", "C", "C", "C", "C", "C", "C", "C", "C", "C", "C", "C", "C", "C", "C", "C", "C", "C", "C", "C", "C", "C", "C", "C", "C", "C", "C", "C", "C", "C", "C", "C", "C", "C", "C", "C", "C", "C", "C", "C", "C", "C", "C", "C", "C", "C", "C", "C", "C", "C", "C", "C", "C", "C", "C", "C", "C", "C", "C", "C", "C", "C", "C", "C", "C", "C", "C", "C", "C", "C", "C", "C", "C", "C", "C", "C", "C", "C", "C", "C", "C", "C", "C", "C", "C", "C", "C", "C", "C", "C", "C", "C", "C", "C", "C", "C", "C", "C", "C", "C", "C", "C", "C", "C", "C", "C", "C", "C", "C", "C", "C", "C", "C", "C", "C", "C", "C", "C", "H", "H", "H", "H", "H", "H", "H", "H", "H", "H", "H", "H", "Si", "Si", "Si", "Si", "Zr", "Zr", "Zr", "Zr", "Zr", "Zr", "Zr", "Zr", "Si", "Si", "Si", "Si", "V", "V", "V", "V", "V", "V", "V", "V", "Si", "Si", "Si", "Si", "Zr", "Zr", "Zr", "Zr", "Zr", "Zr", "Zr", "Zr", "Si", "Si", "Si", "Si", "V", "V", "V", "V", "V", "V", "V", "V", "Si", "Si", "Si", "Si"], "cartesian_positions_angstrom": [[-1.836, 6.684, -14.85], [-1.836, 3.123, -14.85], [-5.613, 3.123, -14.85], [-5.613, 6.684, -14.85], [-3.727, 1.345, -12.693], [-3.727, 4.905, -12.693], [-7.504, 1.345, -12.691], [-7.504, 4.906, -12.691], [-1.841, 6.687, -12.082], [-1.841, 3.126, -12.083], [-5.616, 3.126, -12.082], [-5.616, 6.687, -12.082], [-7.551, 6.547, -9.076], [-5.042, 6.548, -9.071], [-2.513, 6.55, -9.07], [-6.295, 5.025, -9.072], [-1.26, 1.465, -9.072], [-7.557, 2.986, -9.078], [-3.777, 1.463, -9.071], [-5.043, 2.98, -9.074], [-1.259, 5.017, -9.073], [-2.52, 2.986, -9.071], [-3.783, 5.022, -9.068], [-6.294, 1.466, -9.078], [-5.037, 0.021, -8.154], [-2.517, 0.023, -8.154], [-7.55, 0.017, -8.157], [-6.296, 4.432, -8.155], [-7.553, 3.578, -8.16], [-1.26, 4.429, -8.154], [-1.256, 0.871, -8.156], [-6.295, 0.875, -8.16], [-2.52, 3.578, -8.153], [-3.778, 0.872, -8.153], [-5.042, 3.574, -8.157], [-3.782, 4.425, -8.153], [-0.002, 2.667, -6.929], [-5.036, 6.227, -6.928], [-6.295, 1.783, -6.928], [-7.555, 6.226, -6.928], [-1.261, 1.781, -6.925], [-3.778, 1.782, -6.924], [-3.777, 5.342, -6.928], [-6.295, 5.344, -6.927], [-2.52, 6.229, -6.927], [-5.036, 2.667, -6.926], [-2.519, 2.668, -6.923], [-1.262, 5.343, -6.927], [0.003, 3.561, -5.669], [-1.259, 0.887, -5.667], [-3.777, 4.452, -5.666], [-5.038, -0.005, -5.667], [-6.298, 0.888, -5.671], [-2.521, -0.003, -5.666], [-5.036, 3.559, -5.667], [-1.256, 4.454, -5.666], [-6.292, 4.455, -5.666], [-7.554, 7.113, -5.666], [-3.781, 0.889, -5.667], [-2.516, 3.561, -5.665], [-2.518, 6.23, -4.406], [-7.556, 2.671, -4.409], [-3.778, 5.34, -4.407], [-1.26, 1.776, -4.408], [-6.295, 5.339, -4.405], [-6.295, 1.778, -4.41], [-5.035, 2.67, -4.408], [-1.259, 5.34, -4.406], [-7.554, 6.23, -4.404], [-5.037, 6.231, -4.406], [-3.775, 1.778, -4.408], [-2.517, 2.672, -4.407], [0.0, 0.0, -3.147], [-1.259, 4.451, -3.147], [0.0, 3.561, -3.147], [-1.259, 0.89, -3.147], [-5.036, 0.0, -3.147], [-6.294, 4.451, -3.147], [-5.036, 3.561, -3.147], [-6.294, 0.89, -3.147], [-2.518, 0.0, -3.147], [-3.777, 4.451, -3.147], [-2.518, 3.561, -3.147], [-3.777, 0.89, -3.147], [-6.294, 1.78, -1.888], [0.0, 6.231, -1.888], [-6.294, 5.341, -1.888], [0.0, 2.67, -1.888], [-3.777, 1.78, -1.888], [-5.036, 6.231, -1.888], [-3.777, 5.341, -1.888], [-5.036, 2.67, -1.888], [-1.259, 1.78, -1.888], [-2.518, 6.231, -1.888], [-1.259, 5.341, -1.888], [-2.518, 2.67, -1.888], [-5.036, 3.561, -0.629], [-6.294, 0.89, -0.629], [-5.036, 0.0, -0.629], [-6.294, 4.451, -0.629], [-2.518, 3.561, -0.629], [-3.777, 0.89, -0.629], [-2.518, 0.0, -0.629], [-3.777, 4.451, -0.629], [0.0, 3.561, -0.629], [-1.259, 0.89, -0.629], [0.0, 0.0, -0.629], [-1.259, 4.451, -0.629], [-3.777, 5.341, 0.629], [-5.036, 2.67, 0.629], [-3.777, 1.78, 0.629], [-5.036, 6.231, 0.629], [-1.259, 5.341, 0.629], [-2.518, 2.67, 0.629], [-1.259, 1.78, 0.629], [-2.518, 6.231, 0.629], [-6.294, 5.341, 0.629], [-7.553, 2.67, 0.629], [-6.294, 1.78, 0.629], [-7.553, 6.231, 0.629], [-2.518, 0.0, 1.888], [-3.777, 4.451, 1.888], [-2.518, 3.561, 1.888], [-3.777, 0.89, 1.888], [0.0, 0.0, 1.888], [-1.259, 4.451, 1.888], [0.0, 3.561, 1.888], [-1.259, 0.89, 1.888], [-5.036, 0.0, 1.888], [-6.294, 4.451, 1.888], [-5.036, 3.561, 1.888], [-6.294, 0.89, 1.888], [-1.259, 1.78, 3.147], [-2.518, 6.231, 3.147], [-1.259, 5.341, 3.147], [-2.518, 2.67, 3.147], [-6.294, 1.78, 3.147], [-7.553, 6.231, 3.147], [-6.294, 5.341, 3.147], [-7.553, 2.67, 3.147], [-3.777, 1.78, 3.147], [-5.036, 6.231, 3.147], [-3.777, 5.341, 3.147], [-5.036, 2.67, 3.147], [-5.036, 3.563, 4.404], [-2.518, 3.561, 4.405], [-5.035, 0.001, 4.406], [-3.776, 4.45, 4.405], [-7.554, 3.562, 4.404], [-2.517, 0.002, 4.406], [-7.552, 0.001, 4.406], [-3.776, 0.89, 4.406], [-1.26, 4.449, 4.405], [-1.258, 0.89, 4.406], [-6.295, 4.45, 4.404], [-6.294, 0.89, 4.406], [-1.258, 5.341, 5.66], [-2.518, 2.671, 5.662], [-5.034, 6.231, 5.662], [-7.554, 2.671, 5.66], [-5.034, 2.671, 5.66], [-3.776, 5.341, 5.66], [-6.294, 5.342, 5.66], [-2.517, 6.231, 5.662], [-6.294, 1.781, 5.663], [-1.259, 1.781, 5.664], [-7.553, 6.231, 5.662], [-3.776, 1.78, 5.662], [-6.295, 4.453, 6.918], [-1.257, 0.89, 6.92], [0.0, 3.559, 6.919], [-6.293, 0.889, 6.918], [-7.552, 7.119, 6.919], [-1.258, 4.454, 6.919], [-5.034, 7.12, 6.918], [-3.775, 0.889, 6.916], [-2.516, 7.12, 6.919], [-3.776, 4.453, 6.917], [-5.036, 3.561, 6.918], [-2.517, 3.561, 6.921], [-6.29, 5.344, 8.179], [-7.551, 2.666, 8.178], [-6.291, 1.782, 8.178], [-7.55, 6.229, 8.179], [-1.258, 1.782, 8.179], [-2.516, 2.667, 8.179], [-3.774, 5.343, 8.179], [-1.257, 5.346, 8.179], [-2.516, 6.231, 8.18], [-5.032, 6.23, 8.178], [-5.033, 2.667, 8.176], [-3.774, 1.781, 8.177], [-7.552, 3.581, 9.405], [-6.292, 4.431, 9.408], [-2.515, 3.581, 9.406], [-1.257, 4.434, 9.409], [-5.032, 3.582, 9.403], [-0.002, 0.016, 9.411], [-6.296, 0.868, 9.407], [-1.258, 0.871, 9.409], [-3.774, 4.432, 9.408], [-3.775, 0.869, 9.406], [-5.034, 0.02, 9.407], [-2.516, 0.017, 9.412], [-7.553, 2.99, 10.324], [-5.026, 2.989, 10.32], [-2.512, 2.99, 10.324], [-6.294, 5.025, 10.324], [-0.007, 6.547, 10.331], [-1.254, 5.028, 10.326], [-1.253, 1.463, 10.326], [-3.774, 5.026, 10.324], [-5.032, 6.551, 10.326], [-6.295, 1.46, 10.324], [-2.516, 6.549, 10.332], [-3.773, 1.461, 10.323], [-4.298, 6.75, 13.344], [-4.298, 3.189, 13.344], [-0.521, 6.749, 13.346], [-0.521, 3.189, 13.346], [-2.409, 4.97, 13.95], [-2.409, 1.41, 13.95], [-6.185, 4.97, 13.952], [-6.185, 1.409, 13.952], [-4.292, 6.754, 16.112], [-4.292, 3.193, 16.112], [-0.517, 6.754, 16.112], [-0.517, 3.193, 16.112], [-6.182, 1.412, 16.86], [-2.405, 1.412, 16.86], [-6.182, 4.973, 16.86], [-2.405, 4.973, 16.86], [-0.519, 1.414, 18.632], [-4.296, 1.414, 18.632], [-0.519, 4.974, 18.632], [-4.296, 4.974, 18.632], [-6.183, 6.754, 18.683], [-2.407, 6.754, 18.684], [-6.183, 3.193, 18.683], [-2.407, 3.193, 18.684], [-0.515, 6.754, 20.441], [-4.292, 6.754, 20.441], [-0.515, 3.193, 20.441], [-4.292, 3.193, 20.441], [-6.18, 1.415, 21.26], [-2.403, 1.415, 21.26], [-6.18, 4.975, 21.26], [-2.403, 4.975, 21.26], [-0.515, 6.757, 23.317], [-4.292, 6.757, 23.317], [-0.515, 3.197, 23.317], [-4.292, 3.197, 23.317], [-6.181, 1.416, 24.136], [-2.404, 1.416, 24.136], [-6.181, 4.976, 24.136], [-2.404, 4.976, 24.136], [-0.518, 1.418, 25.891], [-4.295, 1.418, 25.891], [-0.518, 4.978, 25.891], [-4.295, 4.978, 25.891], [-6.182, 6.758, 25.943], [-2.406, 6.758, 25.943], [-6.182, 3.197, 25.943], [-2.406, 3.197, 25.943], [-0.515, 6.758, 27.718], [-4.292, 6.758, 27.717], [-0.515, 3.197, 27.718], [-4.292, 3.197, 27.717]]}, "structure_relaxed_in_r2scan": {"lattice_angstrom": [[0.0, 7.121, 0.0], [-7.553, 0.0, 0.0], [3.209, 1.854, 43.271]], "species": ["Zr", "Zr", "Zr", "Zr", "Zr", "Zr", "Zr", "Zr", "Si", "Si", "Si", "Si", "H", "H", "H", "H", "H", "H", "H", "H", "H", "H", "H", "H", "C", "C", "C", "C", "C", "C", "C", "C", "C", "C", "C", "C", "C", "C", "C", "C", "C", "C", "C", "C", "C", "C", "C", "C", "C", "C", "C", "C", "C", "C", "C", "C", "C", "C", "C", "C", "C", "C", "C", "C", "C", "C", "C", "C", "C", "C", "C", "C", "C", "C", "C", "C", "C", "C", "C", "C", "C", "C", "C", "C", "C", "C", "C", "C", "C", "C", "C", "C", "C", "C", "C", "C", "C", "C", "C", "C", "C", "C", "C", "C", "C", "C", "C", "C", "C", "C", "C", "C", "C", "C", "C", "C", "C", "C", "C", "C", "C", "C", "C", "C", "C", "C", "C", "C", "C", "C", "C", "C", "C", "C", "C", "C", "C", "C", "C", "C", "C", "C", "C", "C", "C", "C", "C", "C", "C", "C", "C", "C", "C", "C", "C", "C", "C", "C", "C", "C", "C", "C", "C", "C", "C", "C", "C", "C", "C", "C", "C", "C", "C", "C", "C", "C", "C", "C", "C", "C", "C", "C", "C", "C", "C", "C", "C", "C", "C", "C", "C", "C", "C", "C", "C", "C", "C", "C", "C", "C", "C", "C", "C", "C", "H", "H", "H", "H", "H", "H", "H", "H", "H", "H", "H", "H", "Si", "Si", "Si", "Si", "Zr", "Zr", "Zr", "Zr", "Zr", "Zr", "Zr", "Zr", "Si", "Si", "Si", "Si", "V", "V", "V", "V", "V", "V", "V", "V", "Si", "Si", "Si", "Si", "Zr", "Zr", "Zr", "Zr", "Zr", "Zr", "Zr", "Zr", "Si", "Si", "Si", "Si", "V", "V", "V", "V", "V", "V", "V", "V", "Si", "Si", "Si", "Si"], "cartesian_positions_angstrom": [[-1.838, 6.684, -14.821], [-1.838, 3.123, -14.821], [-5.614, 3.123, -14.821], [-5.614, 6.684, -14.821], [-3.728, 1.343, -12.648], [-3.728, 4.904, -12.648], [-7.505, 1.343, -12.645], [-7.505, 4.904, -12.645], [-1.84, 6.684, -12.084], [-1.841, 3.123, -12.083], [-5.616, 3.123, -12.083], [-5.616, 6.684, -12.084], [-7.553, 6.555, -9.075], [-5.037, 6.555, -9.074], [-2.516, 6.555, -9.074], [-6.292, 5.016, -9.074], [-1.253, 1.46, -9.079], [-7.545, 2.988, -9.078], [-3.776, 1.469, -9.074], [-5.037, 2.979, -9.078], [-1.26, 5.021, -9.066], [-2.51, 2.986, -9.078], [-3.774, 5.009, -9.078], [-6.294, 1.474, -9.073], [-5.037, 0.022, -8.153], [-2.516, 0.021, -8.152], [-7.551, 0.022, -8.154], [-6.289, 4.428, -8.154], [-7.548, 3.576, -8.156], [-1.256, 4.427, -8.149], [-1.258, 0.872, -8.157], [-6.294, 0.878, -8.156], [-2.516, 3.576, -8.158], [-3.778, 0.872, -8.159], [-5.033, 3.572, -8.159], [-3.776, 4.425, -8.154], [0.001, 2.664, -6.926], [-5.034, 6.228, -6.926], [-6.293, 1.78, -6.924], [-7.552, 6.224, -6.928], [-1.258, 1.778, -6.927], [-3.775, 1.777, -6.927], [-3.779, 5.338, -6.927], [-6.29, 5.339, -6.928], [-2.521, 6.227, -6.923], [-5.034, 2.664, -6.926], [-2.516, 2.666, -6.927], [-1.261, 5.34, -6.923], [-0.004, 3.555, -5.668], [-1.255, 0.89, -5.668], [-3.781, 4.453, -5.668], [-5.031, -0.006, -5.668], [-6.29, 0.889, -5.668], [-2.514, -0.005, -5.666], [-5.039, 3.558, -5.669], [-1.262, 4.45, -5.665], [-6.299, 4.45, -5.669], [-7.549, 7.116, -5.671], [-3.773, 0.888, -5.668], [-2.523, 3.557, -5.669], [-2.516, 6.231, -4.406], [-7.55, 2.672, -4.406], [-3.776, 5.339, -4.407], [-1.256, 1.78, -4.408], [-6.294, 5.338, -4.41], [-6.296, 1.777, -4.409], [-5.038, 2.67, -4.41], [-1.259, 5.338, -4.407], [-7.554, 6.231, -4.408], [-5.035, 6.232, -4.407], [-3.778, 1.779, -4.41], [-2.518, 2.671, -4.408], [0.0, 0.0, -3.147], [-1.259, 4.451, -3.147], [0.0, 3.561, -3.147], [-1.259, 0.89, -3.147], [-5.036, 0.0, -3.147], [-6.294, 4.451, -3.147], [-5.036, 3.561, -3.147], [-6.294, 0.89, -3.147], [-2.518, 0.0, -3.147], [-3.777, 4.451, -3.147], [-2.518, 3.561, -3.147], [-3.777, 0.89, -3.147], [-6.294, 1.78, -1.888], [0.0, 6.231, -1.888], [-6.294, 5.341, -1.888], [0.0, 2.67, -1.888], [-3.777, 1.78, -1.888], [-5.036, 6.231, -1.888], [-3.777, 5.341, -1.888], [-5.036, 2.67, -1.888], [-1.259, 1.78, -1.888], [-2.518, 6.231, -1.888], [-1.259, 5.341, -1.888], [-2.518, 2.67, -1.888], [-5.036, 3.561, -0.629], [-6.294, 0.89, -0.629], [-5.036, 0.0, -0.629], [-6.294, 4.451, -0.629], [-2.518, 3.561, -0.629], [-3.777, 0.89, -0.629], [-2.518, 0.0, -0.629], [-3.777, 4.451, -0.629], [0.0, 3.561, -0.629], [-1.259, 0.89, -0.629], [0.0, 0.0, -0.629], [-1.259, 4.451, -0.629], [-3.777, 5.341, 0.629], [-5.036, 2.67, 0.629], [-3.777, 1.78, 0.629], [-5.036, 6.231, 0.629], [-1.259, 5.341, 0.629], [-2.518, 2.67, 0.629], [-1.259, 1.78, 0.629], [-2.518, 6.231, 0.629], [-6.294, 5.341, 0.629], [-7.553, 2.67, 0.629], [-6.294, 1.78, 0.629], [-7.553, 6.231, 0.629], [-2.518, 0.0, 1.888], [-3.777, 4.451, 1.888], [-2.518, 3.561, 1.888], [-3.777, 0.89, 1.888], [0.0, 0.0, 1.888], [-1.259, 4.451, 1.888], [0.0, 3.561, 1.888], [-1.259, 0.89, 1.888], [-5.036, 0.0, 1.888], [-6.294, 4.451, 1.888], [-5.036, 3.561, 1.888], [-6.294, 0.89, 1.888], [-1.259, 1.78, 3.147], [-2.518, 6.231, 3.147], [-1.259, 5.341, 3.147], [-2.518, 2.67, 3.147], [-6.294, 1.78, 3.147], [-7.553, 6.231, 3.147], [-6.294, 5.341, 3.147], [-7.553, 2.67, 3.147], [-3.777, 1.78, 3.147], [-5.036, 6.231, 3.147], [-3.777, 5.341, 3.147], [-5.036, 2.67, 3.147], [-5.034, 3.56, 4.407], [-2.518, 3.559, 4.408], [-5.032, -0.002, 4.407], [-3.776, 4.45, 4.407], [-7.553, 3.561, 4.409], [-2.513, -0.002, 4.408], [-7.548, 0.001, 4.405], [-3.772, 0.888, 4.408], [-1.26, 4.45, 4.409], [-1.255, 0.89, 4.411], [-6.293, 4.45, 4.408], [-6.289, 0.89, 4.41], [-1.259, 5.34, 5.667], [-2.517, 2.672, 5.667], [-5.035, 6.232, 5.666], [-7.554, 2.672, 5.668], [-5.038, 2.672, 5.667], [-3.774, 5.339, 5.669], [-6.292, 5.339, 5.666], [-2.515, 6.235, 5.668], [-6.296, 1.779, 5.668], [-1.259, 1.78, 5.669], [-7.552, 6.232, 5.664], [-3.777, 1.78, 5.668], [-6.296, 4.454, 6.925], [-1.261, 0.893, 6.926], [-0.002, 3.561, 6.927], [-6.294, 0.894, 6.927], [-7.553, 7.121, 6.925], [-1.263, 4.453, 6.926], [-5.037, 7.119, 6.926], [-3.779, 0.894, 6.93], [-2.52, 7.121, 6.926], [-3.778, 4.452, 6.93], [-5.038, 3.56, 6.928], [-2.52, 3.557, 6.928], [-6.298, 5.344, 8.184], [-7.557, 2.67, 8.185], [-6.299, 1.785, 8.186], [-7.556, 6.229, 8.183], [-1.262, 1.786, 8.185], [-2.52, 2.671, 8.187], [-3.78, 5.344, 8.187], [-1.26, 5.346, 8.184], [-2.521, 6.228, 8.183], [-5.038, 6.227, 8.185], [-5.038, 2.668, 8.185], [-3.779, 1.786, 8.188], [-7.555, 3.584, 9.411], [-6.292, 4.431, 9.411], [-2.522, 3.584, 9.416], [-1.263, 4.434, 9.411], [-5.035, 3.577, 9.416], [-0.004, 0.02, 9.411], [-6.296, 0.871, 9.414], [-1.264, 0.871, 9.41], [-3.781, 4.436, 9.416], [-3.783, 0.875, 9.415], [-5.037, 0.017, 9.416], [-2.525, 0.02, 9.412], [-7.562, 2.991, 10.33], [-5.038, 2.987, 10.336], [-2.528, 2.998, 10.338], [-6.291, 5.024, 10.327], [-0.005, 6.547, 10.329], [-1.263, 5.027, 10.329], [-1.269, 1.462, 10.329], [-3.778, 5.029, 10.334], [-5.035, 6.542, 10.332], [-6.302, 1.461, 10.332], [-2.525, 6.55, 10.332], [-3.79, 1.464, 10.335], [-4.297, 6.752, 13.381], [-4.297, 3.191, 13.382], [-0.52, 6.752, 13.38], [-0.52, 3.191, 13.38], [-2.408, 4.972, 13.942], [-2.408, 1.412, 13.942], [-6.185, 4.972, 13.944], [-6.185, 1.412, 13.944], [-4.295, 6.754, 16.119], [-4.295, 3.194, 16.119], [-0.518, 6.754, 16.119], [-0.518, 3.194, 16.119], [-6.183, 1.414, 16.868], [-2.406, 1.414, 16.868], [-6.183, 4.974, 16.868], [-2.406, 4.974, 16.868], [-0.518, 1.414, 18.628], [-4.295, 1.414, 18.628], [-0.518, 4.975, 18.628], [-4.295, 4.975, 18.628], [-6.183, 6.755, 18.696], [-2.406, 6.755, 18.695], [-6.183, 3.194, 18.696], [-2.406, 3.194, 18.695], [-0.518, 6.755, 20.432], [-4.294, 6.755, 20.432], [-0.518, 3.195, 20.432], [-4.294, 3.195, 20.432], [-6.183, 1.415, 21.272], [-2.406, 1.415, 21.272], [-6.183, 4.975, 21.272], [-2.406, 4.975, 21.272], [-0.518, 6.756, 23.3], [-4.295, 6.756, 23.3], [-0.518, 3.196, 23.3], [-4.295, 3.196, 23.3], [-6.183, 1.416, 24.14], [-2.406, 1.416, 24.14], [-6.183, 4.976, 24.14], [-2.406, 4.976, 24.14], [-0.518, 1.416, 25.876], [-4.294, 1.416, 25.876], [-0.518, 4.977, 25.876], [-4.294, 4.977, 25.876], [-6.182, 6.757, 25.944], [-2.406, 6.757, 25.944], [-6.182, 3.196, 25.944], [-2.406, 3.196, 25.944], [-0.517, 6.757, 27.703], [-4.294, 6.757, 27.704], [-0.517, 3.196, 27.703], [-4.294, 3.196, 27.704]]}}, {"contact_face": "(001)", "contact_strains_percent": [2.7, -3.2], "area_angstrom2": 53.8, "formula": "C180H24Si24V16Zr24", "electron_barrier_eV": 4.86, "hole_barrier_eV": 0.44, "interface_energy_J_per_m2": 0.65, "rough_electron_barriers_at_the_semiconductors_upper_and_lower_faces_from_the_field_in_its_middle_eV": [4.8, 4.92], "k_mesh": [6, 4, 1], "largest_force_eV_per_angstrom": 0.335, "relaxation_settled": true, "thickest_mixed_layer_angstrom": 0.0, "contact_atoms": 64, "contact_atoms_over_3.6_angstrom_from_the_semiconductors": 64, "structure_from_the_learned_potential": {"lattice_angstrom": [[5.035, 0.0, 0.0], [0.0, 10.682, 0.0], [-0.032, -4.476, 43.359]], "species": ["Zr", "Zr", "Zr", "Zr", "Zr", "Zr", "Zr", "Zr", "Si", "Si", "Si", "Si", "H", "H", "H", "H", "H", "H", "H", "H", "H", "H", "H", "H", "C", "C", "C", "C", "C", "C", "C", "C", "C", "C", "C", "C", "C", "C", "C", "C", "C", "C", "C", "C", "C", "C", "C", "C", "C", "C", "C", "C", "C", "C", "C", "C", "C", "C", "C", "C", "C", "C", "C", "C", "C", "C", "C", "C", "C", "C", "C", "C", "C", "C", "C", "C", "C", "C", "C", "C", "C", "C", "C", "C", "C", "C", "C", "C", "C", "C", "C", "C", "C", "C", "C", "C", "C", "C", "C", "C", "C", "C", "C", "C", "C", "C", "C", "C", "C", "C", "C", "C", "C", "C", "C", "C", "C", "C", "C", "C", "C", "C", "C", "C", "C", "C", "C", "C", "C", "C", "C", "C", "C", "C", "C", "C", "C", "C", "C", "C", "C", "C", "C", "C", "C", "C", "C", "C", "C", "C", "C", "C", "C", "C", "C", "C", "C", "C", "C", "C", "C", "C", "C", "C", "C", "C", "C", "C", "C", "C", "C", "C", "C", "C", "C", "C", "C", "C", "C", "C", "C", "C", "C", "C", "C", "C", "C", "C", "C", "C", "C", "C", "C", "C", "C", "C", "C", "C", "C", "C", "C", "C", "C", "C", "H", "H", "H", "H", "H", "H", "H", "H", "H", "H", "H", "H", "Si", "Si", "Si", "Si", "Zr", "Zr", "Zr", "Zr", "Zr", "Zr", "Zr", "Zr", "Si", "Si", "Si", "Si", "V", "V", "V", "V", "V", "V", "V", "V", "Si", "Si", "Si", "Si", "Zr", "Zr", "Zr", "Zr", "Zr", "Zr", "Zr", "Zr", "Si", "Si", "Si", "Si", "V", "V", "V", "V", "V", "V", "V", "V", "Si", "Si", "Si", "Si"], "cartesian_positions_angstrom": [[0.26, 5.532, -14.861], [0.26, 0.19, -14.862], [2.778, 2.861, -14.861], [2.778, 8.202, -14.859], [0.263, 8.205, -12.72], [2.778, 0.193, -12.72], [2.779, 5.536, -12.719], [0.26, 2.863, -12.718], [0.259, 5.534, -12.089], [0.258, 0.195, -12.089], [2.779, 8.207, -12.082], [2.776, 2.867, -12.086], [1.261, 1.469, -9.067], [-0.003, 2.988, -9.075], [1.26, 5.026, -9.074], [3.781, 1.468, -9.067], [5.037, 10.104, -9.066], [2.509, 6.546, -9.068], [2.512, 2.993, -9.07], [5.033, 6.544, -9.071], [3.775, 5.027, -9.068], [2.51, 10.101, -9.066], [3.769, 8.586, -9.07], [1.259, 8.585, -9.073], [-0.002, 3.578, -8.155], [1.258, 4.434, -8.156], [1.257, 0.872, -8.152], [2.517, 3.582, -8.15], [3.774, 0.872, -8.152], [3.775, 4.436, -8.15], [5.034, 0.017, -8.149], [5.032, 7.139, -8.155], [2.511, 7.139, -8.152], [2.514, 0.017, -8.151], [3.771, 7.993, -8.153], [1.254, 7.994, -8.155], [-0.001, 2.668, -6.923], [3.777, 5.345, -6.92], [1.258, 5.342, -6.923], [5.032, 9.79, -6.92], [3.775, 1.782, -6.922], [3.773, 8.903, -6.922], [2.517, 6.226, -6.923], [1.258, 1.782, -6.924], [0.001, 6.229, -6.924], [2.514, 9.788, -6.922], [2.517, 2.668, -6.923], [1.254, 8.903, -6.926], [5.033, 3.558, -5.664], [3.772, 0.89, -5.662], [1.256, 4.449, -5.664], [-0.004, 10.683, -5.662], [1.255, 0.89, -5.664], [3.774, 4.45, -5.662], [2.515, 3.557, -5.663], [2.518, 7.119, -5.664], [5.035, 7.122, -5.666], [2.513, -0.001, -5.664], [3.775, 8.012, -5.663], [1.26, 8.014, -5.665], [1.256, 1.779, -4.405], [5.034, 2.669, -4.406], [2.515, 2.668, -4.404], [2.518, 9.791, -4.406], [5.037, 9.791, -4.406], [1.258, 5.341, -4.407], [1.259, 8.901, -4.406], [3.774, 1.78, -4.405], [0.0, 6.232, -4.406], [3.777, 8.902, -4.405], [3.778, 5.342, -4.405], [2.517, 6.229, -4.406], [0.0, 7.121, -3.147], [3.777, 4.451, -3.147], [0.0, 0.0, -3.147], [3.777, 8.011, -3.147], [0.0, 3.561, -3.147], [3.777, 0.89, -3.147], [2.518, 7.121, -3.147], [1.259, 4.451, -3.147], [2.518, 0.0, -3.147], [1.259, 8.011, -3.147], [2.518, 3.561, -3.147], [1.259, 0.89, -3.147], [1.259, 8.902, -1.888], [0.0, 6.231, -1.888], [1.259, 1.78, -1.888], [0.0, 9.792, -1.888], [1.259, 5.341, -1.888], [0.0, 2.67, -1.888], [3.777, 8.902, -1.888], [2.518, 6.231, -1.888], [3.777, 1.78, -1.888], [2.518, 9.792, -1.888], [3.777, 5.341, -1.888], [2.518, 2.67, -1.888], [2.518, 0.0, -0.629], [1.259, 8.011, -0.629], [2.518, 3.561, -0.629], [1.259, 0.89, -0.629], [2.518, 7.121, -0.629], [1.259, 4.451, -0.629], [0.0, 0.0, -0.629], [3.777, 8.011, -0.629], [0.0, 3.561, -0.629], [3.777, 0.89, -0.629], [0.0, 7.121, -0.629], [3.777, 4.451, -0.629], [3.777, 1.78, 0.629], [2.518, 9.792, 0.629], [3.777, 5.341, 0.629], [2.518, 2.67, 0.629], [3.777, 8.902, 0.629], [2.518, 6.231, 0.629], [1.259, 1.78, 0.629], [0.0, 9.792, 0.629], [1.259, 5.341, 0.629], [0.0, 2.67, 0.629], [1.259, 8.902, 0.629], [0.0, 6.231, 0.629], [0.0, 3.561, 1.888], [3.777, 0.89, 1.888], [0.0, 7.121, 1.888], [3.777, 4.451, 1.888], [0.0, 0.0, 1.888], [3.777, 8.011, 1.888], [2.518, 3.561, 1.888], [1.259, 0.89, 1.888], [2.518, 7.121, 1.888], [1.259, 4.451, 1.888], [2.518, 0.0, 1.888], [1.259, 8.011, 1.888], [1.259, 5.341, 3.147], [0.0, 2.67, 3.147], [1.259, 8.902, 3.147], [0.0, 6.231, 3.147], [1.259, 1.78, 3.147], [0.0, 9.792, 3.147], [3.777, 5.341, 3.147], [2.518, 2.67, 3.147], [3.777, 8.902, 3.147], [2.518, 6.231, 3.147], [3.777, 1.78, 3.147], [2.518, 9.792, 3.147], [-0.0, 0.0, 4.406], [1.258, 4.451, 4.407], [5.036, 3.562, 4.406], [2.517, -0.002, 4.405], [3.776, 4.45, 4.407], [1.257, 8.01, 4.406], [2.518, 7.123, 4.407], [2.517, 3.562, 4.409], [3.776, 8.013, 4.406], [5.034, 7.122, 4.407], [1.259, 0.889, 4.409], [3.775, 0.888, 4.406], [5.036, 2.669, 5.664], [1.258, 5.342, 5.663], [3.777, 1.78, 5.663], [1.26, 1.781, 5.665], [2.518, 2.67, 5.665], [5.035, 9.792, 5.664], [2.517, 6.231, 5.663], [3.774, 5.34, 5.665], [2.516, 9.791, 5.665], [-0.002, 6.232, 5.665], [1.257, 8.901, 5.664], [3.777, 8.902, 5.665], [1.259, 0.89, 6.922], [1.259, 4.452, 6.922], [1.258, 8.013, 6.922], [2.519, 3.56, 6.923], [3.778, 0.891, 6.921], [3.776, 4.452, 6.923], [5.034, 3.561, 6.92], [-0.002, 7.121, 6.924], [2.518, -0.001, 6.924], [5.036, -0.001, 6.921], [3.776, 8.013, 6.923], [2.517, 7.121, 6.921], [1.26, 5.344, 8.182], [-0.0, 9.791, 8.18], [2.518, 2.667, 8.181], [1.258, 1.784, 8.181], [1.259, 8.906, 8.181], [3.776, 5.344, 8.181], [2.518, 9.79, 8.183], [0.001, 6.227, 8.182], [-0.001, 2.669, 8.18], [3.776, 1.784, 8.179], [2.519, 6.229, 8.18], [3.776, 8.906, 8.182], [2.518, 3.58, 9.408], [0.0, 3.582, 9.407], [1.26, 7.994, 9.409], [1.258, 0.874, 9.411], [5.035, 0.021, 9.409], [2.519, 7.14, 9.409], [3.777, 0.876, 9.409], [0.001, 7.142, 9.409], [3.776, 4.435, 9.412], [1.26, 4.433, 9.409], [2.517, 0.023, 9.411], [3.778, 7.996, 9.412], [1.261, 1.466, 10.328], [1.258, 8.58, 10.331], [5.032, 2.985, 10.322], [2.519, 2.986, 10.324], [0.003, 6.552, 10.329], [2.524, 6.54, 10.323], [3.782, 1.474, 10.323], [1.256, 5.023, 10.328], [0.004, 10.106, 10.324], [2.516, 10.109, 10.326], [3.781, 8.594, 10.326], [3.772, 5.032, 10.326], [2.746, 1.05, 13.334], [2.743, 6.392, 13.34], [0.225, 3.72, 13.344], [0.227, 9.059, 13.346], [0.226, 6.39, 13.971], [2.745, 9.063, 13.973], [0.229, 1.051, 13.972], [2.744, 3.719, 13.973], [2.747, 1.053, 16.112], [2.746, 6.394, 16.114], [0.229, 3.723, 16.116], [0.229, 9.064, 16.115], [0.228, 6.394, 16.88], [2.746, 3.723, 16.88], [0.229, 1.053, 16.88], [2.746, 9.064, 16.88], [1.485, 7.729, 18.672], [4.003, 5.059, 18.672], [1.485, 2.388, 18.672], [4.003, 10.4, 18.672], [4.003, 7.729, 18.672], [1.485, 5.059, 18.672], [4.003, 2.388, 18.672], [1.486, 10.4, 18.672], [0.228, 9.064, 20.451], [2.745, 6.393, 20.451], [0.228, 3.723, 20.451], [2.746, 1.052, 20.451], [0.228, 6.395, 21.282], [2.745, 3.724, 21.282], [0.228, 1.054, 21.282], [2.746, 9.065, 21.282], [0.228, 9.066, 23.331], [2.746, 6.396, 23.331], [0.228, 3.725, 23.331], [2.746, 1.055, 23.331], [0.228, 6.396, 24.161], [2.746, 3.725, 24.161], [0.228, 1.054, 24.161], [2.746, 9.066, 24.161], [1.485, 7.731, 25.937], [4.003, 5.061, 25.937], [1.485, 2.39, 25.938], [4.003, 10.402, 25.938], [4.003, 7.732, 25.937], [1.486, 5.061, 25.937], [4.004, 2.391, 25.937], [1.486, 10.402, 25.938], [0.228, 9.066, 27.733], [2.746, 6.396, 27.732], [0.228, 3.726, 27.732], [2.746, 1.055, 27.732]]}, "structure_relaxed_in_r2scan": {"lattice_angstrom": [[5.035, 0.0, 0.0], [0.0, 10.682, 0.0], [-0.035, -4.482, 43.337]], "species": ["Zr", "Zr", "Zr", "Zr", "Zr", "Zr", "Zr", "Zr", "Si", "Si", "Si", "Si", "H", "H", "H", "H", "H", "H", "H", "H", "H", "H", "H", "H", "C", "C", "C", "C", "C", "C", "C", "C", "C", "C", "C", "C", "C", "C", "C", "C", "C", "C", "C", "C", "C", "C", "C", "C", "C", "C", "C", "C", "C", "C", "C", "C", "C", "C", "C", "C", "C", "C", "C", "C", "C", "C", "C", "C", "C", "C", "C", "C", "C", "C", "C", "C", "C", "C", "C", "C", "C", "C", "C", "C", "C", "C", "C", "C", "C", "C", "C", "C", "C", "C", "C", "C", "C", "C", "C", "C", "C", "C", "C", "C", "C", "C", "C", "C", "C", "C", "C", "C", "C", "C", "C", "C", "C", "C", "C", "C", "C", "C", "C", "C", "C", "C", "C", "C", "C", "C", "C", "C", "C", "C", "C", "C", "C", "C", "C", "C", "C", "C", "C", "C", "C", "C", "C", "C", "C", "C", "C", "C", "C", "C", "C", "C", "C", "C", "C", "C", "C", "C", "C", "C", "C", "C", "C", "C", "C", "C", "C", "C", "C", "C", "C", "C", "C", "C", "C", "C", "C", "C", "C", "C", "C", "C", "C", "C", "C", "C", "C", "C", "C", "C", "C", "C", "C", "C", "C", "C", "C", "C", "C", "C", "H", "H", "H", "H", "H", "H", "H", "H", "H", "H", "H", "H", "Si", "Si", "Si", "Si", "Zr", "Zr", "Zr", "Zr", "Zr", "Zr", "Zr", "Zr", "Si", "Si", "Si", "Si", "V", "V", "V", "V", "V", "V", "V", "V", "Si", "Si", "Si", "Si", "Zr", "Zr", "Zr", "Zr", "Zr", "Zr", "Zr", "Zr", "Si", "Si", "Si", "Si", "V", "V", "V", "V", "V", "V", "V", "V", "Si", "Si", "Si", "Si"], "cartesian_positions_angstrom": [[0.262, 5.537, -14.846], [0.262, 0.195, -14.846], [2.78, 2.866, -14.846], [2.78, 8.207, -14.847], [0.263, 8.207, -12.699], [2.779, 0.196, -12.698], [2.78, 5.538, -12.7], [0.261, 2.866, -12.699], [0.262, 5.538, -12.069], [0.261, 0.197, -12.069], [2.78, 8.208, -12.07], [2.779, 2.868, -12.069], [1.256, 1.47, -9.069], [-0.003, 2.989, -9.082], [1.26, 5.026, -9.076], [3.773, 1.471, -9.072], [5.035, 10.109, -9.069], [2.512, 6.542, -9.084], [2.52, 2.989, -9.08], [5.03, 6.545, -9.076], [3.775, 5.029, -9.081], [2.513, 10.107, -9.072], [3.768, 8.584, -9.078], [1.26, 8.58, -9.074], [-0.002, 3.581, -8.163], [1.258, 4.435, -8.157], [1.258, 0.873, -8.156], [2.518, 3.584, -8.163], [3.775, 0.874, -8.158], [3.776, 4.438, -8.163], [5.034, 0.02, -8.153], [5.031, 7.138, -8.159], [2.515, 7.134, -8.167], [2.516, 0.02, -8.155], [3.771, 7.992, -8.16], [1.256, 7.988, -8.156], [-0.001, 2.671, -6.929], [3.773, 5.346, -6.928], [1.259, 5.346, -6.924], [5.034, 9.79, -6.922], [3.776, 1.787, -6.928], [3.778, 8.903, -6.926], [2.516, 6.232, -6.928], [1.258, 1.788, -6.928], [-0.002, 6.226, -6.927], [2.518, 9.786, -6.925], [2.517, 2.67, -6.932], [1.257, 8.906, -6.928], [5.035, 3.561, -5.664], [3.774, 0.891, -5.667], [1.257, 4.453, -5.662], [-0.002, 10.683, -5.659], [1.256, 0.895, -5.666], [3.775, 4.451, -5.666], [2.515, 3.56, -5.667], [2.517, 7.121, -5.662], [5.034, 7.12, -5.665], [2.513, 0.002, -5.665], [3.775, 8.012, -5.662], [1.258, 8.012, -5.665], [1.26, 1.781, -4.405], [5.036, 2.67, -4.406], [2.52, 2.672, -4.407], [2.516, 9.794, -4.407], [5.035, 9.79, -4.404], [1.257, 5.343, -4.405], [1.259, 8.9, -4.406], [3.778, 1.778, -4.408], [-0.003, 6.232, -4.406], [3.774, 8.902, -4.405], [3.776, 5.339, -4.407], [2.518, 6.23, -4.405], [0.0, 7.121, -3.147], [3.777, 4.451, -3.147], [0.0, 0.0, -3.147], [3.777, 8.011, -3.147], [0.0, 3.561, -3.147], [3.777, 0.89, -3.147], [2.518, 7.121, -3.147], [1.259, 4.451, -3.147], [2.518, 0.0, -3.147], [1.259, 8.011, -3.147], [2.518, 3.561, -3.147], [1.259, 0.89, -3.147], [1.259, 8.902, -1.888], [0.0, 6.231, -1.888], [1.259, 1.78, -1.888], [0.0, 9.792, -1.888], [1.259, 5.341, -1.888], [0.0, 2.67, -1.888], [3.777, 8.902, -1.888], [2.518, 6.231, -1.888], [3.777, 1.78, -1.888], [2.518, 9.792, -1.888], [3.777, 5.341, -1.888], [2.518, 2.67, -1.888], [2.518, 0.0, -0.629], [1.259, 8.011, -0.629], [2.518, 3.561, -0.629], [1.259, 0.89, -0.629], [2.518, 7.121, -0.629], [1.259, 4.451, -0.629], [0.0, 0.0, -0.629], [3.777, 8.011, -0.629], [0.0, 3.561, -0.629], [3.777, 0.89, -0.629], [0.0, 7.121, -0.629], [3.777, 4.451, -0.629], [3.777, 1.78, 0.629], [2.518, 9.792, 0.629], [3.777, 5.341, 0.629], [2.518, 2.67, 0.629], [3.777, 8.902, 0.629], [2.518, 6.231, 0.629], [1.259, 1.78, 0.629], [0.0, 9.792, 0.629], [1.259, 5.341, 0.629], [0.0, 2.67, 0.629], [1.259, 8.902, 0.629], [0.0, 6.231, 0.629], [0.0, 3.561, 1.888], [3.777, 0.89, 1.888], [0.0, 7.121, 1.888], [3.777, 4.451, 1.888], [0.0, 0.0, 1.888], [3.777, 8.011, 1.888], [2.518, 3.561, 1.888], [1.259, 0.89, 1.888], [2.518, 7.121, 1.888], [1.259, 4.451, 1.888], [2.518, 0.0, 1.888], [1.259, 8.011, 1.888], [1.259, 5.341, 3.147], [0.0, 2.67, 3.147], [1.259, 8.902, 3.147], [0.0, 6.231, 3.147], [1.259, 1.78, 3.147], [0.0, 9.792, 3.147], [3.777, 5.341, 3.147], [2.518, 2.67, 3.147], [3.777, 8.902, 3.147], [2.518, 6.231, 3.147], [3.777, 1.78, 3.147], [2.518, 9.792, 3.147], [-0.0, 0.003, 4.403], [1.259, 4.454, 4.408], [5.036, 3.564, 4.402], [2.517, 0.003, 4.403], [3.775, 4.452, 4.405], [1.258, 8.015, 4.407], [2.518, 7.125, 4.403], [2.516, 3.563, 4.402], [3.778, 8.014, 4.407], [5.036, 7.122, 4.404], [1.258, 0.894, 4.407], [3.777, 0.893, 4.406], [5.033, 2.677, 5.662], [1.26, 5.346, 5.664], [3.774, 1.785, 5.663], [1.257, 1.787, 5.663], [2.516, 2.678, 5.663], [5.036, 9.797, 5.662], [2.519, 6.237, 5.662], [3.776, 5.343, 5.662], [2.518, 9.797, 5.662], [-0.001, 6.234, 5.664], [1.258, 8.907, 5.664], [3.777, 8.907, 5.664], [1.257, 0.894, 6.92], [1.257, 4.453, 6.92], [1.258, 8.013, 6.919], [2.515, 3.561, 6.926], [3.775, 0.891, 6.919], [3.775, 4.451, 6.919], [5.035, 3.56, 6.924], [0.001, 7.12, 6.924], [2.515, 0.001, 6.923], [5.035, 0.0, 6.923], [3.778, 8.012, 6.918], [2.518, 7.124, 6.921], [1.26, 5.344, 8.183], [-0.0, 9.788, 8.186], [2.518, 2.666, 8.188], [1.258, 1.785, 8.184], [1.259, 8.905, 8.182], [3.774, 5.344, 8.182], [2.518, 9.786, 8.184], [-0.001, 6.224, 8.185], [-0.003, 2.666, 8.185], [3.775, 1.779, 8.185], [2.517, 6.23, 8.182], [3.778, 8.904, 8.18], [2.518, 3.582, 9.416], [-0.0, 3.579, 9.416], [1.259, 7.993, 9.414], [1.259, 0.874, 9.415], [5.038, 0.018, 9.417], [2.517, 7.141, 9.414], [3.777, 0.868, 9.416], [0.001, 7.139, 9.414], [3.778, 4.434, 9.414], [1.258, 4.432, 9.414], [2.516, 0.018, 9.414], [3.778, 7.991, 9.411], [1.259, 1.467, 10.333], [1.259, 8.585, 10.332], [5.036, 2.986, 10.333], [2.518, 2.987, 10.332], [-0.001, 6.545, 10.333], [2.516, 6.549, 10.332], [3.776, 1.46, 10.334], [1.26, 5.022, 10.332], [0.001, 10.106, 10.333], [2.516, 10.108, 10.331], [3.778, 8.582, 10.33], [3.78, 5.027, 10.33], [2.745, 1.051, 13.353], [2.744, 6.393, 13.35], [0.226, 3.722, 13.35], [0.227, 9.063, 13.35], [0.226, 6.393, 13.981], [2.745, 9.064, 13.982], [0.228, 1.052, 13.981], [2.744, 3.722, 13.98], [2.745, 1.053, 16.129], [2.745, 6.394, 16.128], [0.227, 3.723, 16.128], [0.228, 9.064, 16.128], [0.227, 6.394, 16.891], [2.745, 3.724, 16.891], [0.228, 1.053, 16.891], [2.745, 9.064, 16.891], [1.486, 7.729, 18.675], [4.004, 5.059, 18.675], [1.486, 2.389, 18.675], [4.004, 10.4, 18.675], [4.004, 7.729, 18.674], [1.486, 5.059, 18.674], [4.004, 2.389, 18.675], [1.486, 10.4, 18.675], [0.227, 9.064, 20.44], [2.745, 6.394, 20.44], [0.227, 3.724, 20.44], [2.745, 1.053, 20.44], [0.227, 6.394, 21.297], [2.745, 3.724, 21.297], [0.227, 1.053, 21.297], [2.745, 9.065, 21.297], [0.227, 9.065, 23.322], [2.745, 6.395, 23.322], [0.227, 3.724, 23.322], [2.745, 1.054, 23.322], [0.227, 6.395, 24.18], [2.745, 3.724, 24.18], [0.228, 1.054, 24.18], [2.745, 9.065, 24.18], [1.486, 7.73, 25.945], [4.004, 5.06, 25.945], [1.486, 2.389, 25.945], [4.004, 10.401, 25.945], [4.004, 7.73, 25.945], [1.486, 5.06, 25.945], [4.004, 2.389, 25.945], [1.486, 10.401, 25.945], [0.227, 9.066, 27.729], [2.745, 6.395, 27.729], [0.228, 3.725, 27.729], [2.745, 1.054, 27.728]]}}], "notes_on_the_results": {"notes": ["at hole barriers under 0.59 eV the Fermi level is inside r²SCAN's own valence band, whose holes may hold the barrier up", "the search could add or remove atoms at the chemical potentials given, as if from a reservoir, and the interface energy includes what that gained; had the two crystals been their only source, with pure elements left over, the same cells would give 1.59 J/m², or less if those elements reacted in turn"]}, "run_times": ["structure search with the learned potential PET-MAD, 4 runs (222 to 268 atoms): 1,145 to 2,180 s each on 16 vCPUs (AMD EPYC, Intel Xeon).", "r²SCAN relaxation in our DFT code, 2 runs (268 atoms): 481 to 628 s each on 16 vCPUs (AMD EPYC, Intel Xeon).", "r²SCAN single point in our DFT code, 2 runs (268 atoms): 1,029 to 3,318 s each on 16 vCPUs (AMD EPYC)."]}